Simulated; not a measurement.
{"material": "amorphous SiO₂/largely crystalline HfO₂ with an oxide layer of 75% Pr and 25% Gd", "family": "dipole layers between amorphous silica and largely crystalline hafnia", "design": {"dopant": "Pr", "codopant": "Gd", "share": 25}, "added_cations_1e14_per_cm2": {"Gd": 1.81, "Pr": 5.44}, "method": "Learned potentials made this structure. NEP89 quenched the two films, and PET-MAD relaxed them, and then, with every mass set to 25 u, melted the middle of the stack at 5000 K, held it at 3200 K for 4.5 ps, cooled it to 1400 K in 9 ps and then to 100 K, and relaxed it. r²SCAN in VASP at 420 eV (PAW, Γ point, dipole correction) then relaxed it for up to 12 steps, towards 0.12 eV/Å. Atoms tagged 0 stayed where the potentials put them, and those tagged 2 moved as one body. A threshold shift is the vacuum step of a blank, which is the same stack with a layer of HfO₂, less this stack's. The learned potential is poor for open 4f shells, so it melted Y in place of Gd, and only the DFT relaxation tells the two apart. There Gd is trivalent, with its 4f electrons held in the core, so their levels are left out of the gap. The learned potential is poor for open 4f shells, so it melted La in place of Pr, and only the DFT relaxation tells the two apart. There Pr is trivalent, with its 4f electrons held in the core, so their levels are left out of the gap. Our DFT code has no PAW file of Eu, Gd or Yb with 4f in the core, so VASP calculated these cells. The undoped ones are our DFT code's.", "check_against_measurements": "This method missed its check: for six elements, differences between mean shifts were 0.32 V off, where 0.25 was allowed and predicting no change gives 0.44. That supports a large change's direction, and not its size. The other quantities are unchecked. Measured with Gd alone, in other stacks: about −0.35 V from a cap of unknown dose, though +0.11 V without the gate's silicon overlayer (Caraveo-Frescas et al., Applied Physics Letters, 2012). No measured shift was compared for Pr.", "limits": "There is no silicon channel, gate metal or fixed charge, and the layer was put at the interface by hand. The potentials have no explicit long-range electrostatics. PET-MAD's energies favour large dipoles more than r²SCAN's do, so it probably exaggerates differences between layers. The slab's free faces can set its gap. The melt's height is fixed by an assumed volume for each oxide, which the added thickness mostly repeats.", "note": "This is one small glass. Its step scatters from glass to glass by 0.6 to 1.2 V, depending on the layer, so only the mean of many is a prediction. A state's shares are of its weight inside VASP's PAW spheres, and another division would give other shares.", "caution": "Some of these results are doubtful; see the notes after them.", "zero_of_the_shifts": "The blank only adds HfO₂ to HfO₂, which should shift nothing, yet its vacuum step lies 0.26 ± 0.05 V from that of the stack with no layer, for an unknown cause. So the zero of these shifts is unsure by about that much, and those from the blank were mostly more negative than the measured ones.", "threshold_shift_of_all_cells_V": {"mean": -0.551, "standard_error": 0.065, "cells": 128, "mean_from_the_stack_with_no_layer": -0.287}, "r2SCAN": {"vacuum_step_hafnia_less_silica_eV": 0.089, "slab_gap_eV": 3.911, "highest_filled_state_shares": {"Si": 0.0, "O": 0.88, "Hf": 0.09, "Pr": 0.0, "Gd": 0.02}, "lowest_empty_state_shares": {"Si": 0.12, "O": 0.31, "Hf": 0.02, "Pr": 0.51, "Gd": 0.03}, "threshold_shift_V": -1.616, "largest_force_left_eV_per_angstrom": 0.485, "dopants": {"Gd": {"effective_coordination_number": 4.82, "oxygen_bond_angstrom": 2.286, "share_of_its_oxygens_on_Si": 0.5, "share_of_its_oxygens_on_Hf": 0.5}, "Pr": {"effective_coordination_number": 5.1, "oxygen_bond_angstrom": 2.394, "share_of_its_oxygens_on_Si": 0.68, "share_of_its_oxygens_on_Hf": 0.28}}, "Si_O_Si_bridges": 40, "oxygens_on_one_Si": 16, "O_O_bonds": 0}, "structure_from_the_learned_potentials": {"cell_angstrom": [10.5, 10.5, 30.0], "elements": "Si Si O O Si O Si O Si Si O O O O O O Si O O Si O O Si O O O O O Si O O O O Si O O Si Si O O Si O Si Si O O Si Si O O O O O O Si O O O O O O O Si O O Si O Si Si O O Si O O O Hf Hf O Hf Hf O Hf Hf O O O O O O Hf O O O O O O O O O Hf Hf O O O Hf Hf O O O Hf O O O O Hf O Hf O O Hf Hf O Hf Hf Hf Hf O O O O O Hf O Hf O O O O O Hf O O O Hf O O O Pr O O Gd Pr O O Pr Gd O O Pr Pr O Pr O O", "tags": "10101111000111100010000110110000000110011110001110101001110001100001000111221222111212212211122122212112111212222121112212112121112222112121112211111111111111111111", "positions_angstrom": [[1.764, 7.333, 14.971], [3.743, 7.962, 6.488], [6.45, 6.389, 13.599], [6.683, 7.696, 8.383], [7.108, 5.744, 12.237], [1.141, 7.701, 9.892], [7.863, 9.722, 11.33], [2.656, 5.581, 9.522], [7.82, 4.75, 7.541], [2.595, 2.684, 7.817], [5.491, 1.182, 6.654], [2.479, 1.18, 12.502], [6.418, 4.255, 12.107], [4.442, 0.014, 13.74], [4.62, 0.326, 11.128], [7.615, 5.301, 9.059], [2.109, 6.927, 8.797], [10.08, 1.79, 8.654], [6.701, 9.677, 10.146], [6.416, 6.373, 9.267], [4.412, 10.348, 8.616], [3.906, 3.559, 8.136], [4.159, 0.345, 7.08], [8.427, 8.131, 15.234], [7.415, 8.865, 12.59], [9.396, 4.462, 7.378], [4.915, 2.348, 12.691], [3.816, 4.661, 13.199], [6.806, 7.455, 6.771], [1.114, 6.364, 7.665], [6.284, 1.548, 9.151], [2.072, 2.208, 9.254], [2.573, 7.153, 5.636], [4.028, 4.717, 9.257], [5.128, 5.672, 8.604], [8.113, 0.755, 11.74], [10.431, 8.84, 9.672], [6.64, 1.864, 7.585], [7.368, 5.939, 6.516], [1.048, 8.582, 15.734], [1.044, 1.979, 12.682], [3.411, 7.35, 14.912], [7.616, 9.445, 15.777], [9.496, 8.738, 6.843], [3.752, 9.564, 6.188], [1.523, 3.654, 7.144], [4.069, 0.997, 12.502], [0.731, 1.382, 9.705], [4.268, 4.059, 10.699], [0.493, 5.216, 5.448], [6.477, 6.588, 10.902], [6.892, 3.44, 7.308], [10.499, 1.137, 13.584], [9.544, 8.254, 8.404], [1.056, 6.641, 6.073], [9.359, 9.029, 10.877], [0.784, 10.239, 9.58], [6.024, 9.401, 15.333], [3.296, 7.754, 8.052], [2.926, 1.389, 6.927], [8.011, 1.134, 7.188], [8.344, 0.177, 15.008], [4.835, 3.909, 12.236], [10.473, 7.84, 5.891], [5.292, 7.533, 6.155], [9.605, 1.288, 7.16], [10.063, 10.273, 6.778], [5.524, 0.23, 9.762], [0.107, 3.94, 6.44], [7.954, 8.522, 6.301], [10.096, 2.412, 6.051], [4.83, 0.099, 15.411], [3.317, 2.332, 20.526], [5.727, 7.568, 18.699], [1.942, 4.043, 22.735], [8.662, 0.542, 24.117], [6.058, 3.448, 16.382], [4.66, 7.548, 22.542], [3.415, 0.544, 24.126], [6.076, 2.294, 23.016], [3.231, 7.061, 18.28], [7.103, 9.137, 19.228], [2.101, 2.392, 18.561], [9.912, 4.046, 22.531], [0.707, 2.312, 20.938], [9.911, 0.545, 22.535], [4.711, 2.297, 24.493], [0.7, 9.29, 20.935], [4.661, 0.548, 22.539], [0.828, 5.794, 23.017], [7.321, 3.777, 14.885], [8.2, 7.212, 19.533], [5.864, 9.102, 20.895], [9.91, 7.545, 22.532], [1.941, 7.546, 22.737], [2.062, 2.584, 16.641], [9.959, 2.297, 24.491], [7.519, 9.295, 24.541], [7.518, 5.79, 24.546], [4.389, 7.573, 20.343], [6.076, 9.294, 23.019], [5.721, 3.941, 18.744], [5.814, 2.428, 20.9], [2.268, 2.294, 24.552], [6.913, 5.752, 19.001], [10.25, 0.544, 20.384], [3.164, 5.904, 20.692], [2.269, 9.295, 24.551], [6.211, 0.525, 19.183], [3.413, 7.544, 24.128], [7.19, 0.544, 22.725], [4.661, 4.052, 22.541], [1.941, 0.544, 22.738], [3.118, 4.224, 18.763], [0.828, 2.294, 23.02], [1.29, 3.454, 13.251], [4.365, 4.036, 20.393], [0.65, 7.458, 18.818], [9.96, 9.29, 24.491], [8.664, 7.541, 24.118], [7.12, 2.396, 19.276], [7.517, 2.292, 24.54], [4.429, 0.603, 20.278], [9.976, 7.74, 20.363], [0.827, 9.293, 23.02], [1.831, 5.781, 19.174], [7.191, 4.044, 22.726], [4.41, 4.652, 16.11], [8.18, 4.366, 19.643], [8.83, 1.999, 20.19], [7.187, 7.542, 22.733], [3.413, 4.044, 24.128], [9.96, 5.792, 24.488], [8.664, 4.042, 24.116], [0.351, 5.791, 20.828], [3.468, 0.885, 18.531], [4.71, 5.795, 24.503], [0.746, 0.762, 18.694], [2.268, 5.795, 24.548], [9.944, 3.847, 20.416], [8.844, 9.582, 20.078], [5.782, 5.789, 20.749], [4.712, 9.297, 24.497], [6.074, 5.792, 23.024], [3.421, 9.286, 20.104], [8.66, 5.593, 12.587], [3.582, 7.223, 11.666], [2.023, 5.864, 12.054], [1.102, 7.512, 13.445], [6.82, 5.664, 16.93], [4.675, 6.728, 16.66], [10.078, 9.3, 13.915], [7.66, 9.448, 17.363], [0.397, 1.94, 11.168], [5.077, 8.144, 12.945], [2.515, 4.009, 15.181], [5.348, 1.616, 15.655], [3.706, 9.909, 16.265], [8.139, 1.986, 13.599], [2.16, 9.419, 17.906], [1.321, 5.829, 15.447], [8.387, 5.843, 14.982], [0.607, 4.082, 18.84], [7.476, 2.508, 17.372]]}, "structure_after_r2SCAN": {"cell_angstrom": [10.5, 10.5, 30.0], "elements": "Si Si O O Si O Si O Si Si O O O O O O Si O O Si O O Si O O O O O Si O O O O Si O O Si Si O O Si O Si Si O O Si Si O O O O O O Si O O O O O O O Si O O Si O Si Si O O Si O O O Hf Hf O Hf Hf O Hf Hf O O O O O O Hf O O O O O O O O O Hf Hf O O O Hf Hf O O O Hf O O O O Hf O Hf O O Hf Hf O Hf Hf Hf Hf O O O O O Hf O Hf O O O O O Hf O O O Hf O O O Pr O O Gd Pr O O Pr Gd O O Pr Pr O Pr O O", "tags": "10101111000111100010000110110000000110011110001110101001110001100001000111221222111212212211122122212112111212222121112212112121112222112121112211111111111111111111", "positions_angstrom": [[1.665, 7.526, 14.737], [3.743, 7.962, 6.488], [6.449, 6.505, 13.546], [6.683, 7.696, 8.383], [7.125, 5.787, 12.24], [1.14, 7.705, 9.878], [7.881, 9.788, 11.269], [2.633, 5.553, 9.503], [7.82, 4.75, 7.541], [2.595, 2.684, 7.817], [5.491, 1.182, 6.654], [2.498, 1.346, 12.406], [6.462, 4.29, 12.029], [4.324, 0.03, 13.704], [4.638, 0.338, 11.13], [7.615, 5.301, 9.059], [2.109, 6.927, 8.797], [10.08, 1.79, 8.654], [6.715, 9.697, 10.089], [6.416, 6.373, 9.267], [4.412, 10.348, 8.616], [3.906, 3.559, 8.136], [4.159, 0.345, 7.08], [8.587, 8.324, 15.019], [7.408, 8.946, 12.515], [9.396, 4.462, 7.378], [4.965, 2.379, 12.665], [3.895, 4.749, 13.113], [6.806, 7.455, 6.771], [1.114, 6.364, 7.665], [6.284, 1.548, 9.151], [2.072, 2.208, 9.254], [2.573, 7.153, 5.636], [4.028, 4.717, 9.257], [5.128, 5.672, 8.604], [8.188, 0.808, 11.646], [10.44, 8.843, 9.674], [6.64, 1.864, 7.585], [7.368, 5.939, 6.516], [1.151, 8.895, 15.444], [1.106, 2.21, 12.605], [3.292, 7.355, 14.501], [7.685, 9.598, 15.499], [9.496, 8.738, 6.843], [3.752, 9.564, 6.188], [1.523, 3.654, 7.144], [4.07, 1.057, 12.477], [0.726, 1.401, 9.711], [4.296, 4.022, 10.662], [0.493, 5.216, 5.448], [6.525, 6.624, 10.889], [6.892, 3.44, 7.308], [10.58, 1.429, 13.577], [9.544, 8.254, 8.404], [1.056, 6.641, 6.073], [9.373, 9.047, 10.871], [0.784, 10.255, 9.598], [6.105, 9.459, 15.044], [3.296, 7.754, 8.052], [2.926, 1.389, 6.927], [8.011, 1.134, 7.188], [8.327, 0.372, 14.724], [4.889, 3.935, 12.187], [10.473, 7.84, 5.891], [5.292, 7.533, 6.155], [9.605, 1.288, 7.16], [10.063, 10.273, 6.778], [5.522, 0.237, 9.757], [0.107, 3.94, 6.44], [7.954, 8.522, 6.301], [10.096, 2.412, 6.051], [4.877, 0.093, 15.322], [3.321, 2.54, 20.172], [5.727, 7.792, 18.417], [1.9, 4.283, 22.376], [8.619, 0.782, 23.758], [5.999, 3.566, 16.154], [4.618, 7.788, 22.182], [3.373, 0.784, 23.767], [6.034, 2.534, 22.657], [3.222, 7.269, 17.957], [7.09, 9.364, 18.929], [2.067, 2.569, 18.323], [9.87, 4.286, 22.172], [0.702, 2.553, 20.564], [9.869, 0.785, 22.175], [4.669, 2.538, 24.134], [0.674, 9.53, 20.587], [4.618, 0.788, 22.18], [0.786, 6.034, 22.657], [7.284, 3.9, 14.703], [8.195, 7.442, 19.224], [5.827, 9.352, 20.562], [9.867, 7.786, 22.172], [1.899, 7.786, 22.377], [2.07, 2.746, 16.39], [9.917, 2.537, 24.132], [7.477, 9.535, 24.181], [7.476, 6.03, 24.186], [4.368, 7.783, 20.024], [6.033, 9.534, 22.659], [5.705, 4.162, 18.429], [5.78, 2.658, 20.573], [2.226, 2.535, 24.193], [6.909, 5.985, 18.718], [10.206, 0.773, 20.057], [3.139, 6.129, 20.355], [2.227, 9.535, 24.192], [6.211, 0.753, 18.879], [3.371, 7.784, 23.769], [7.148, 0.784, 22.366], [4.619, 4.292, 22.182], [1.898, 0.784, 22.379], [3.061, 4.426, 18.459], [0.786, 2.534, 22.661], [1.371, 3.73, 13.028], [4.336, 4.263, 20.053], [0.642, 7.697, 18.493], [9.918, 9.531, 24.132], [8.622, 7.781, 23.758], [7.114, 2.631, 18.998], [7.475, 2.532, 24.18], [4.433, 0.807, 19.938], [9.963, 7.977, 20.032], [0.785, 9.534, 22.66], [1.807, 6.007, 18.842], [7.149, 4.284, 22.367], [4.455, 4.897, 15.928], [8.157, 4.588, 19.34], [8.829, 2.242, 19.868], [7.145, 7.782, 22.374], [3.371, 4.284, 23.768], [9.917, 6.032, 24.129], [8.622, 4.282, 23.756], [0.347, 6.025, 20.481], [3.437, 1.068, 18.214], [4.668, 6.035, 24.144], [0.731, 0.947, 18.387], [2.225, 6.035, 24.188], [9.928, 4.085, 20.066], [8.824, 9.804, 19.77], [5.747, 6.016, 20.429], [4.67, 9.537, 24.138], [6.031, 6.032, 22.665], [3.406, 9.49, 19.792], [8.668, 5.568, 12.597], [3.727, 7.376, 11.341], [2.198, 6.034, 12.012], [0.964, 7.632, 13.224], [6.886, 5.927, 16.685], [4.747, 7.102, 16.339], [10.113, 9.568, 13.701], [7.671, 9.658, 17.086], [0.379, 2.039, 11.133], [5.147, 8.269, 12.766], [2.493, 4.329, 15.114], [5.27, 1.644, 15.59], [3.95, 9.678, 16.225], [8.338, 2.257, 13.402], [2.128, 9.597, 17.699], [1.118, 6.107, 15.366], [8.48, 5.995, 14.929], [0.557, 4.337, 18.478], [7.465, 2.699, 17.11]]}, "notes_on_the_results": {"known_limit": "Where our DFT code holds a lanthanide's 4f shell in the core, it uses pslibrary's PAW files with an added f projector. That projector was set by agreement with VASP, so a repeat in VASP isn't wholly independent. "}, "run_times": ["melt and quench of 2 cells with the learned potential PET-MAD, 64 runs (164 atoms): 1,934 to 5,823 s each on 4 vCPUs (AMD EPYC, Intel Xeon).", "r²SCAN relaxation in VASP, 128 runs (164 atoms): 898 to 4,539 s each on 16 vCPUs (AMD EPYC, Intel Xeon).", "HSE06 single point in VASP, 4 runs (164 atoms): 1,324 to 2,390 s each on 16 vCPUs (AMD EPYC, Intel Xeon)."]}